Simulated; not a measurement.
{"formula": "Sc2Fe2In", "space_group": "C2/m", "property": "relaxed structure and formation energy", "method": {"name": "r²SCAN", "program": "dft", "known_error": "On magnetic metals in our tests, it missed measured formation enthalpies by 0.08 eV per atom and volumes by 2% on average. Its competing phases and elements may have used any of our builds. Put on one zero, their energies agreed within 0.13 meV per atom in nine of ten, but about one magnetic run in fifty ended in another state."}, "notes": ["A learned potential took the relaxation's first steps, and DFT finished it. No distortion of lower symmetry was looked for, except any that an order of spins or orbitals brings, so the crystal may be unstable against one.", "The hull is built from a list of measured and predicted phases of these elements, in the same method. Most of those were relaxed by a learned potential and then loosely by DFT, which in a few left the potential's cell as it was.", "In our tests the cohesive energies of 22 transition metals missed by 0.4 eV per atom on average, and a compound carries its elements' errors in proportion.", "The states at the Fermi level are averaged over about 0.1 eV.", "The formation energy is relative to hcp Sc (ferromagnetic in r²SCAN, unlike the real metal; the moments lower that metal by about 40 meV per Sc atom), ferromagnetic bcc Fe and tetragonal In.", "r²SCAN puts the magnetic metals Cr, Fe and Co too low in energy beside many of their compounds, so one that has been made can seem unstable, most of all where that element is among its competing phases. In our tests, the formation energies of CoSb, Co₂P, Zr₂Co, HfCo₂, FeGe, FeSi and Cr₃Si lay about 0.1 to 0.2 eV per atom above measured ones, but those of Pt's alloys with Cr or Fe (CrPt₃, FePt, FePt₃ and Fe₃Pt) lay about as far below.", "r²SCAN can give a metal moments that are too large, or that the real one lacks, and can choose the wrong order."], "caution": "Some of these results are doubtful; see the notes after them.", "structure": {"cell": {"a": 8.071, "b": 4.609, "c": 5.443, "beta": 119.2}, "sites": [["Sc", "4i", 0.2196, 0, 0.6572], ["Fe", "4i", 0.4166, 0, 0.2521], ["In", "2a", 0, 0, 0]], "relaxed_in": "r²SCAN", "before_relaxation": {"source": "a guess, made by putting other elements into a structure that a learned potential had relaxed, and scaling its cell", "space_group": "Immm", "cell": {"a": 4.167, "b": 5.395, "c": 7.853}, "sites": [["Sc", "4i", 0, 0, 0.2938], ["Fe", "4g", 0, 0.2805, 0], ["In", "2b", 0, 0.5, 0.5]]}}, "values": {"formation_energy_eV_per_atom": -0.108, "energy_above_hull_meV_per_atom": 213, "cohesive_energy_eV_per_atom": 4.07, "band_gap_eV": 0.0, "states_at_fermi_level_per_eV_per_atom": 0.78, "unenhanced_sommerfeld_coefficient_mJ_per_K2_per_mol_of_atoms": 1.83, "density_g_per_cm3": 5.95, "volume_Å3_per_atom": 17.68, "magnetic_order": "antiferromagnetic", "kind_of_order_is_decided_in_this_method": false, "net_moment_μB_per_formula_unit": 0.0, "dimensions_of_bonding": 3, "is_polar": false, "nearest_neighbours_Å": {"Fe–Fe": 2.36, "Sc–Fe": 2.7, "Fe–In": 2.92}, "neighbours": {"Sc": "7 Fe (4 at 2.70 to 2.83 and 3 at 3.29 to 3.30 Å), 3 Sc (2 at 3.05 and 1 at 3.09 Å) and 4 In (1 at 3.12, 2 at 3.13 and 1 at 3.14 Å)", "Fe": "1 Fe at 2.36 Å, 7 Sc (4 at 2.70 to 2.83 and 3 at 3.29 to 3.30 Å) and 3 In (2 at 2.92 and 1 at 2.95 Å)", "In": "6 Fe (4 at 2.92 and 2 at 2.95 Å) and 8 Sc (2 at 3.12, 4 at 3.13 and 2 at 3.14 Å)"}, "lowest_mixture_of_other_formulas": [{"formula": "ScFe2", "space_group": "Fd-3m", "share_of_atoms": 0.6, "formation_energy_eV_per_atom": -0.164, "structure_is_from": "the Materials Project"}, {"formula": "ScIn", "space_group": "P4/mmm", "share_of_atoms": 0.4, "formation_energy_eV_per_atom": -0.556, "structure_is_from": "the Materials Project"}], "energy_above_that_mixture_meV_per_atom": 213}, "notes_on_the_results": {"notes": ["The crystal's structure is within 0.1 Å of space group R-3m.", "The crystal's relaxation began in space group Immm with 5 atoms in the primitive cell, and didn't keep that symmetry.", "Another structure of this formula, one built by analogy with a form of Sc₂Ni₂In, in space group P4/mbm, lies 58 meV per atom below the crystal. That structure has a formation energy of −0.167 eV per atom and 18.3 Å³ per atom, and is listed with 10 atoms in its primitive cell. On its own mesh of k-points, that structure's gap is zero in r²SCAN.", "The magnetic order is undecided, since the lowest states are too close to rank with confidence."]}, "run_times": {"relaxation_and_ground_state": ["The learned potential PET-OMat, first guess at the structure, which DFT may not use (5 atoms): 7 s on 4 vCPUs (AMD EPYC).", "r²SCAN single point, 12 runs: from 9 s (5 atoms, 128 k-points, spin-polarised) to 31 s (5 atoms, 1,152 k-points, spin-polarised) on 4 vCPUs (AMD EPYC), summing to 4.3 min.", "r²SCAN single point, 27 runs (spin-polarised): from 5 s (10 atoms, 288 k-points, light settings) to 36 s (10 atoms, 576 k-points) on 16 vCPUs (AMD EPYC), summing to 6.4 min.", "r²SCAN relaxation, 16 runs (spin-polarised): from 11 s (5 atoms, 576 k-points, 3 steps) to 51 s (10 atoms, 240 k-points, 11 steps) on 16 vCPUs (AMD EPYC), summing to 7.0 min.", "r²SCAN single point, 3 runs (5 atoms, 576 k-points, spin-polarised, light settings): 27 to 30 s each on 4 vCPUs (AMD EPYC), summing to 85 s.", "r²SCAN single point with band energies (10 atoms, 576 k-points, bands at 314 k-points, spin-polarised): 41 s on 16 vCPUs (AMD EPYC).", "Together these used 4.1 vCPU-hours."]}}